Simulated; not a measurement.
{"formula": "Tm2Te4SO14", "space_group": "P-1", "property": "band gap", "method": {"name": "HSE06, without phonons or spin–orbit coupling, but for the values that name the coupling", "program": "our DFT code", "known_error": "In our tests on crystals other than halides to which it gave 4 to 6 eV, HSE06 missed 14 measured band gaps by 0.4 eV on average, nearly always too narrow, and 28 edges of absorption by as much, either way."}, "notes": ["HSE06's band edges were sought on its k-mesh, at points where the ground state's bands lie at or near their edges, and where its own levels pointed to a narrower gap. So a place that symmetry doesn't fix is usually taken from those bands, and is only rough.", "Real 4f levels can lie within the gap, and absorb light below it.", "Coordinates of k are in the reciprocal axes of the conventional cell.", "The remaining notes are on the crystal's structure and ground state.", "Tm is calculated as trivalent, with its 4f electrons held in the core, so their moment and levels are left out. Its PAW file is pslibrary's, regenerated with an added f projector that was set by agreement with VASP.", "Tm's empty 4f level may really lie below the conduction band, and narrow the gap.", "The ground state's values with spin–orbit coupling are our DFT code's without it, plus the changes that VASP finds in r²SCAN, since our DFT code can't add it with our PAW files that hold 4f electrons in the core."], "structure": {"cell": {"a": 6.765, "b": 9.3, "c": 9.835, "alpha": 90.23, "beta": 72.81, "gamma": 89.02}, "sites": [["Tm", "2i", 0.1279, 0.1947, 0.4219], ["Tm", "2i", 0.25, 0.9804, 0.7181], ["Te", "2i", 0.1214, 0.2519, 0.0427], ["Te", "2i", 0.2679, 0.9003, 0.2136], ["Te", "2i", 0.4292, 0.6369, 0.8565], ["Te", "2i", 0.4445, 0.6964, 0.4589], ["S", "2i", 0.019, 0.4531, 0.7142], ["O", "2i", 0.0236, 0.9263, 0.3692], ["O", "2i", 0.0216, 0.3769, 0.5817], ["O", "2i", 0.0786, 0.4019, 0.2848], ["O", "2i", 0.0837, 0.1221, 0.1964], ["O", "2i", 0.0978, 0.6253, 0.1588], ["O", "2i", 0.1719, 0.1117, 0.9037], ["O", "2i", 0.2222, 0.8132, 0.5629], ["O", "2i", 0.2359, 0.4723, 0.7164], ["O", "2i", 0.2283, 0.7839, 0.8768], ["O", "2i", 0.3526, 0.1637, 0.5634], ["O", "2i", 0.398, 0.7357, 0.2774], ["O", "2i", 0.4102, 0.0309, 0.2939], ["O", "2i", 0.4224, 0.2524, 0.0426], ["O", "2i", 0.4305, 0.3194, 0.3317]], "relaxed_in": "r²SCAN", "starting_structure": "a measured one from the Crystallography Open Database"}, "values": {"band_gap_eV": 4.87, "gap_type": "indirect", "valence_top_at": "zone-boundary point k = (0, 0.5, −0.5)", "conduction_bottom_at": "near k = (0.43, −0.21, 0.68)", "least_direct_gap_eV": 4.93, "least_direct_gap_at": "near k = (0.43, −0.21, 0.68)", "band_gap_with_spin_orbit_eV": 4.83, "least_direct_gap_with_spin_orbit_eV": 4.89}, "ground_state": {"method": "r²SCAN", "program": "our DFT code", "energy_above_hull_meV_per_atom": 0, "band_gap_eV": 3.97, "band_gap_with_spin_orbit_eV": 3.94, "magnetic_order_without_4f_moments": "none"}, "notes_on_the_results": {"notes": ["The gap with spin–orbit coupling is HSE06's, less the 0.04 eV that the coupling takes from the gap in VASP's r²SCAN on this structure. That is only an estimate. The least direct gap with it is estimated in the same way. The coupling can't be added in our DFT code, since our PAW files with 4f electrons in the core are only scalar-relativistic."]}, "run_times": {"this_property": ["Our DFT code, HSE06 single point with band energies (42 atoms, 12 k-points, bands at 9 k-points): 13 min on 16 vCPUs (AMD EPYC)."]}}